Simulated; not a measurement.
{"formula": "LiCrP2O7", "space_group": "P2_1", "property": "phonon spectrum", "method": {"name": "harmonic phonons by finite displacements in r²SCAN+U", "program": "The DFT code for the forces and phonopy 4.13 for the dynamical matrices, with our own scripts for the force constants, their interpolation and the sums", "known_error": "In our tests of r²SCAN on magnetic insulators, mostly with a U, the highest optical frequency at Γ, without any longitudinal shift, was typically 1% from the measured one and at worst 35% (17 crystals), and the entropy, which lacks the spins' part, up to 22% too low (4). Those tests had phonopy's usual interpolation, and not this one, which hasn't been tested against measurement. It's least sure for the softest sound waves, which it can make too stiff or too soft, and so for the displacements, above all in layers, chains or molecules."}, "notes": ["The force constants are from frozen waves at 8 distinct wavevectors, on a superlattice that is at least 9 Å across.", "The LO–TO splitting is from Born charges and ε∞ found by perturbation theory with PBEsol+U, on the crystal as relaxed in PBEsol+U, with a U of 2.8 eV on Cr, so the longitudinal modes and the highest frequency are less sure than the rest.", "The optical frequencies at Γ are without the shift of the longitudinal modes.", "On a superlattice under 10 Å across the displacements may be off by 5% or more, since it has few of the long waves on which they rest.", "The sums over the modes are given whether or not the crystal survives to each temperature, and leave out anharmonicity, thermal expansion and the spins' part.", "An instability between the calculated wavevectors could be missed, as could a weak one to a uniform strain.", "The Debye temperature is that of a Debye spectrum with the same mean frequency, and can lie far from the usual one, which rests on the sound waves.", "Wavevectors q are in the reciprocal axes of the conventional cell.", "The remaining notes are on the crystal's structure and ground state.", "In our tests on oxides, the gap in r²SCAN with a U missed measured ones by 0.5 eV on average, and was about as often too wide as too narrow.", "r²SCAN+U can choose the wrong magnetic order, or give one to a crystal that really has none."], "caution": "The crystal's structure or ground state is in some doubt; see the notes after the results.", "structure": {"cell": {"a": 4.791, "b": 8.01, "c": 6.94, "beta": 108.9}, "sites": [["Li", "2a", 0.1782, 0, 0.1754], ["Cr", "2a", 0.2161, 0.3645, 0.2287], ["P", "2a", 0.2082, 0.0812, 0.5852], ["P", "2a", 0.4021, 0.6847, 0.0219], ["O", "2a", 0.0629, 0.5431, 0.3573], ["O", "2a", 0.1313, 0.1712, 0.3819], ["O", "2a", 0.1854, 0.8291, 0.9776], ["O", "2a", 0.2492, 0.5165, 0.0111], ["O", "2a", 0.3944, 0.9273, 0.5864], ["O", "2a", 0.3952, 0.183, 0.1067], ["O", "2a", 0.4022, 0.2159, 0.7463]], "relaxed_in": "r²SCAN+U (U = 1 eV on Cr)", "starting_structure": "a measured one from the Crystallography Open Database"}, "values": {"has_imaginary_modes": false, "highest_frequency_cm-1": 1257, "optical_frequencies_at_gamma_cm-1": [103, 111, 137, 167, 173, 176, 188, 200, 210, 222, 226, 233, 241, 260, 272, 277, 293, 298, 318, 322, 338, 342, 355, 370, 382, 391, 391, 400, 416, 421, 428, 440, 459, 480, 480, 508, 512, 538, 544, 549, 550, 569, 576, 584, 613, 618, 639, 761, 787, 940, 942, 1029, 1033, 1065, 1074, 1083, 1085, 1095, 1104, 1110, 1122, 1129, 1221], "highest_longitudinal_frequency_at_gamma_cm-1": 1246, "frequencies_at_zone_boundary_cm-1": {"q = (0, 0, 1/2)": [70, 87, 101, 123, 129, 130, 149, 158, 168, 182, 196, 209, 218, 229, 240, 252, 264, 264, 269, 284, 300, 319, 320, 325, 343, 361, 366, 375, 391, 402, 406, 413, 426, 426, 456, 470, 473, 486, 510, 512, 533, 544, 554, 556, 576, 582, 602, 620, 624, 658, 764, 774, 959, 978, 1032, 1038, 1065, 1068, 1089, 1098, 1100, 1108, 1119, 1126, 1182, 1220], "q = (0, 1/2, 0)": [81, 81, 99, 99, 108, 108, 154, 154, 177, 177, 204, 204, 225, 225, 244, 244, 266, 266, 280, 280, 308, 308, 335, 335, 351, 351, 366, 366, 394, 394, 410, 410, 427, 427, 461, 461, 492, 492, 513, 513, 538, 538, 558, 558, 572, 572, 603, 603, 631, 631, 779, 779, 943, 943, 1030, 1030, 1079, 1079, 1086, 1086, 1107, 1107, 1122, 1122, 1217, 1217], "q = (1/2, 0, 0)": [83, 92, 110, 144, 153, 166, 169, 171, 178, 197, 211, 231, 232, 236, 241, 247, 247, 252, 271, 294, 299, 305, 321, 326, 332, 351, 361, 375, 381, 390, 401, 406, 410, 412, 445, 454, 475, 481, 510, 510, 543, 556, 558, 559, 589, 592, 601, 614, 629, 636, 762, 770, 940, 947, 1028, 1036, 1064, 1074, 1082, 1096, 1106, 1107, 1118, 1128, 1221, 1228], "q = (1/2, 1/2, 1/2)": [85, 85, 139, 139, 147, 147, 178, 178, 199, 199, 205, 205, 229, 229, 242, 242, 267, 267, 274, 274, 300, 300, 331, 331, 340, 340, 366, 366, 382, 382, 406, 406, 421, 421, 452, 452, 477, 477, 509, 509, 539, 539, 560, 560, 576, 576, 606, 606, 635, 635, 774, 774, 943, 943, 1032, 1032, 1062, 1062, 1092, 1092, 1100, 1100, 1123, 1123, 1230, 1230], "q = (0, 1/2, 1/2)": [86, 86, 101, 101, 115, 115, 168, 168, 177, 177, 194, 194, 226, 226, 245, 245, 258, 258, 301, 301, 312, 312, 321, 321, 354, 354, 367, 367, 387, 387, 407, 407, 424, 424, 450, 450, 487, 487, 508, 508, 545, 545, 557, 557, 576, 576, 607, 607, 644, 644, 768, 768, 962, 962, 1034, 1034, 1078, 1078, 1083, 1083, 1106, 1106, 1120, 1120, 1204, 1204], "q = (1/2, 0, 1/2)": [97, 112, 123, 130, 135, 154, 158, 176, 184, 192, 210, 213, 222, 224, 240, 242, 258, 271, 287, 300, 307, 312, 316, 319, 330, 343, 370, 373, 384, 386, 403, 408, 415, 435, 442, 466, 472, 478, 501, 513, 533, 538, 551, 562, 572, 582, 606, 611, 624, 640, 773, 775, 939, 946, 1029, 1034, 1068, 1069, 1087, 1091, 1099, 1103, 1117, 1130, 1198, 1257], "q = (1/2, 1/2, 0)": [104, 104, 128, 128, 141, 141, 172, 172, 184, 184, 216, 216, 228, 228, 250, 250, 267, 267, 286, 286, 302, 302, 320, 320, 345, 345, 366, 366, 389, 389, 396, 396, 409, 409, 446, 446, 474, 474, 518, 518, 547, 547, 559, 559, 588, 588, 612, 612, 631, 631, 767, 767, 944, 944, 1032, 1032, 1066, 1066, 1090, 1090, 1104, 1104, 1126, 1126, 1223, 1223]}, "dispersion_cm-1": {"(ζ, 0, 0)": {"ζ = 0": [0, 0, 0, 103, 112, 137, 167, 173, 177, 187, 200, 210, 222, 228, 233, 241, 260, 277, 278, 293, 298, 319, 322, 342, 345, 355, 372, 391, 391, 399, 414, 416, 428, 432, 441, 459, 480, 480, 508, 512, 539, 544, 550, 562, 569, 583, 584, 618, 624, 646, 761, 787, 940, 960, 1030, 1033, 1065, 1078, 1083, 1085, 1095, 1110, 1122, 1128, 1219, 1221], "ζ = 1/4*": [66, 82, 110, 118, 127, 148, 156, 166, 186, 189, 198, 209, 227, 234, 237, 242, 253, 272, 278, 294, 301, 309, 328, 330, 345, 357, 368, 382, 387, 394, 398, 414, 418, 423, 443, 457, 469, 482, 505, 513, 541, 547, 560, 561, 579, 587, 598, 618, 626, 639, 759, 780, 940, 954, 1030, 1032, 1066, 1073, 1084, 1086, 1100, 1113, 1125, 1128, 1216, 1224], "ζ = 1/2": [83, 92, 110, 144, 153, 166, 169, 171, 178, 197, 211, 231, 232, 236, 241, 247, 247, 252, 271, 294, 299, 305, 321, 326, 332, 351, 361, 375, 381, 390, 401, 406, 410, 412, 445, 454, 475, 481, 510, 510, 543, 556, 558, 559, 589, 592, 601, 614, 629, 636, 762, 770, 940, 947, 1028, 1036, 1064, 1074, 1082, 1096, 1106, 1107, 1118, 1128, 1221, 1228]}, "(0, ζ, 0)": {"ζ = 0": [0, 0, 0, 105, 111, 138, 167, 173, 176, 188, 200, 210, 222, 226, 233, 241, 263, 272, 279, 293, 299, 318, 322, 338, 343, 356, 370, 382, 391, 391, 400, 421, 425, 438, 440, 479, 480, 496, 508, 518, 538, 546, 549, 551, 571, 576, 591, 613, 621, 639, 771, 787, 942, 944, 1029, 1033, 1074, 1081, 1085, 1089, 1104, 1107, 1116, 1129, 1206, 1221], "ζ = 1/4*": [44, 55, 65, 102, 111, 130, 156, 168, 177, 183, 205, 207, 217, 225, 240, 251, 261, 270, 276, 285, 301, 316, 328, 338, 346, 358, 363, 374, 392, 393, 403, 421, 423, 433, 448, 473, 485, 496, 509, 518, 537, 541, 553, 556, 571, 574, 594, 610, 624, 637, 773, 785, 942, 944, 1029, 1032, 1076, 1081, 1086, 1088, 1105, 1107, 1117, 1127, 1210, 1220], "ζ = 1/2": [81, 81, 99, 99, 108, 108, 154, 154, 177, 177, 204, 204, 225, 225, 244, 244, 266, 266, 280, 280, 308, 308, 335, 335, 351, 351, 366, 366, 394, 394, 410, 410, 427, 427, 461, 461, 492, 492, 513, 513, 538, 538, 558, 558, 572, 572, 603, 603, 631, 631, 779, 779, 943, 943, 1030, 1030, 1079, 1079, 1086, 1086, 1107, 1107, 1122, 1122, 1217, 1217]}, "(0, 0, ζ)": {"ζ = 0": [0, 0, 0, 103, 111, 137, 167, 173, 178, 187, 200, 211, 222, 231, 234, 241, 260, 277, 284, 293, 298, 320, 322, 338, 342, 355, 372, 383, 391, 400, 404, 416, 426, 428, 441, 459, 480, 480, 508, 512, 541, 544, 550, 563, 569, 584, 586, 618, 637, 652, 761, 787, 940, 989, 1029, 1033, 1065, 1075, 1083, 1095, 1103, 1110, 1122, 1122, 1173, 1229], "ζ = 1/4*": [45, 59, 83, 105, 121, 137, 146, 172, 173, 187, 202, 209, 216, 230, 235, 249, 263, 267, 279, 291, 300, 317, 319, 337, 345, 350, 371, 379, 393, 399, 409, 411, 426, 427, 449, 466, 474, 485, 507, 511, 536, 548, 550, 562, 571, 585, 593, 618, 632, 655, 763, 781, 949, 984, 1031, 1036, 1065, 1070, 1087, 1096, 1102, 1109, 1120, 1124, 1177, 1224], "ζ = 1/2": [70, 87, 101, 123, 129, 130, 149, 158, 168, 182, 196, 209, 218, 229, 240, 252, 264, 264, 269, 284, 300, 319, 320, 325, 343, 361, 366, 375, 391, 402, 406, 413, 426, 426, 456, 470, 473, 486, 510, 512, 533, 544, 554, 556, 576, 582, 602, 620, 624, 658, 764, 774, 959, 978, 1032, 1038, 1065, 1068, 1089, 1098, 1100, 1108, 1119, 1126, 1182, 1220]}}, "density_of_states": {"bin_width_cm-1": 100, "percent_of_modes": [3, 13, 15, 15, 12, 13, 6, 3, 0, 3, 9, 6, 3]}, "mean_frequency_cm-1": 521, "mean_frequency_by_element_cm-1": {"Li": 358, "Cr": 318, "P": 649, "O": 537}, "debye_temperature_of_the_mean_frequency_K": 1000, "widest_gap_cm-1": 151, "branch_groups": [{"branches": 40, "range_cm-1": [0, 518], "kinetic_energy_percent": {"O": 61, "Li": 14, "Cr": 14, "P": 12}}, {"branches": 10, "range_cm-1": [532, 660], "kinetic_energy_percent": {"O": 68, "P": 22}}, {"branches": 2, "range_cm-1": [759, 788], "kinetic_energy_percent": {"O": 51, "P": 48}}, {"branches": 2, "range_cm-1": [939, 1000], "kinetic_energy_percent": {"O": 78, "P": 22}}, {"branches": 2, "range_cm-1": [1028, 1038], "kinetic_energy_percent": {"O": 97}}, {"branches": 8, "range_cm-1": [1060, 1130], "kinetic_energy_percent": {"O": 65, "P": 35}}, {"branches": 2, "range_cm-1": [1171, 1257], "kinetic_energy_percent": {"O": 60, "P": 39}}], "zero_point_energy_meV_per_atom": 96.9, "vibrational_free_energy_meV_per_atom": {"50 K": 97, "100 K": 96, "200 K": 90, "298 K": 79, "600 K": 13, "1000 K": -124}, "vibrational_entropy_J_per_K_mol_atoms": {"50 K": 0.6, "100 K": 2.7, "200 K": 8.5, "298 K": 13.9, "600 K": 27.0, "1000 K": 38.5}, "isochoric_heat_capacity_J_per_K_mol_atoms": {"50 K": 1.5, "100 K": 5.2, "200 K": 11.6, "298 K": 15.7, "600 K": 21.3, "1000 K": 23.4}, "isochoric_specific_heat_at_298_K_J_per_g_K": 0.74, "mean_on_site_force_constant_N_per_m": {"Li": 58, "Cr": 376, "P": 1025, "O": 380}, "rms_displacement_along_one_axis_at_298_K_Å": {"Li": 0.121, "Cr": 0.063, "P": 0.066, "O": 0.089}, "rms_displacement_along_one_axis_at_0_K_Å": {"Li": 0.088, "Cr": 0.037, "P": 0.039, "O": 0.057}, "rms_displacement_by_axis_at_298_K_Å": {"Li": {"a": 0.126, "b": 0.109, "c": 0.12}, "Cr": {"a": 0.061, "b": 0.061, "c": 0.064}, "P": {"a": 0.064, "b": 0.067, "c": 0.065}, "O": {"a": 0.09, "b": 0.085, "c": 0.093}}}, "ground_state": {"method": "r²SCAN+U", "program": "dft", "energy_above_hull_meV_per_atom": 0, "magnetic_order": "ferromagnetic", "kind_of_order_is_decided_in_this_method": false}, "notes_on_the_results": {"notes": ["For the interpolation, each force constant, apart from the dipoles' part, which is summed by Ewald's method, is shared among its pair's periodic images, with weights that fall as the seventh power of their distance, and the shares are then adjusted to meet Born and Huang's conditions of rotational invariance and zero stress. That leaves the modes at the superlattice's own wavevectors as they were calculated.", "The zone's boundary is listed only where a wave doubles the cell. The softest mode there has 54% of its kinetic energy on O, 26% on P and 18% on Cr. O moves furthest.", "The forces are those of its calculated ferromagnetic order at 0 K.", "The dispersion's lines are in the reciprocal axes of the conventional cell, and run from Γ up to the wave that doubles the primitive cell. A point with * is interpolated, which is least sure for the lowest branches, and can make a real mode imaginary, or an imaginary one real. At ζ = 0 the longitudinal modes have their shift for that direction. On a superlattice under 10 Å across, a low mode with * can be off by half or more, as one was in our test of HfVGe.", "The remaining notes are on the crystal's structure and ground state.", "The magnetic order is undecided, since the lowest states are too close to rank with confidence.", "The gap depends on the order: in r²SCAN+U and on the same k-points, another state, with opposed spins and no net moment, has a gap that is 0.31 eV wider."]}, "run_times": {"this_property": ["r²SCAN+U single point, 303 runs (spin-polarised): from 16 s (22 atoms, 96 k-points) to 66 s (44 atoms, 48 k-points) on 16 vCPUs (AMD EPYC), summing to 3.6 h.", "PBEsol+U single point (22 atoms, 40 k-points, spin-polarised): 31 s on 4 vCPUs (AMD EPYC).", "PBEsol+U single point (22 atoms, 144 k-points, spin-polarised): 23 s on 16 vCPUs (AMD EPYC).", "PBEsol+U relaxation (22 atoms, 40 k-points, spin-polarised, 7 steps): 18 s on 16 vCPUs (AMD EPYC).", "PBEsol+U single point with band energies, 3 runs (22 atoms, 144 k-points, spin-polarised): from 25 s (bands at 42 k-points) to 38 s (bands at 109 k-points) on 16 vCPUs (AMD EPYC), summing to 94 s.", "PBEsol+U DFPT permittivity and Born charges with their ground state (22 atoms, 60 k-points, further k-points of its own for the field's response, spin-polarised): 40 s on 16 vCPUs (AMD EPYC).", "phonopy, phonon spectrum and thermal properties from given force constants (22 atoms): 14 s on 4 vCPUs (Intel Xeon).", "phonopy, phonon spectrum and thermal properties from given force constants (22 atoms): 55 s on 1 vCPU (Intel Xeon).", "phonopy, phonon density of states from given force constants (22 atoms): 17 s on 1 vCPU (Intel Xeon).", "phonopy, phonon dispersion from given force constants (22 atoms): 1 s on 1 vCPU (Intel Xeon).", "Together these used 59 vCPU-hours."]}}